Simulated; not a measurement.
{"formula": "Co2GeS4", "space_group": "Fd-3m", "property": "Bader charges", "method": {"name": "r²SCAN, with Bader's analysis of the density", "program": "our DFT code", "known_error": "In our tests on over 100 crystals, our DFT code's and VASP's mean charges of an element differed by 0.01 e in the median, and by about 0.3 e at most, in perchlorates, where our DFT code's match a calculation with all the electrons."}, "notes": ["A Bader charge is not an oxidation state: in a salt it's usually smaller, and in an alloy it also counts how the atoms share the space.", "Our own script averages the atoms' charges, and gives any maximum of the density on a bond between two like atoms of a non-metal or metalloid to those atoms.", "Electrons between the atoms, as in an electride, count as an atom's unless the density has a maximum there.", "The remaining notes are on the crystal's structure and ground state.", "Without a U, r²SCAN can turn an insulating sulfide or selenide with moments into a metal, as r²SCAN did GaV₄S₈ in our tests, though most such metals had no gap in HSE06 either.", "r²SCAN can give a metal moments that are too large, or that the real one lacks, and can choose the wrong order."], "values": {"mean_charges_e": {"Co": 0.79, "Ge": 1.12, "S": -0.68}, "mean_basin_volumes_Å3": {"Co": 9.6, "Ge": 15.7, "S": 20.0}}, "structure": {"origin_choice": 2, "cell": {"a": 9.719}, "sites": [["Co", "16c", 0, 0, 0], ["Ge", "8b", 0.375, 0.375, 0.375], ["S", "32e", 0.2366, 0.2366, 0.2366]], "relaxed_in": "r²SCAN", "starting_structure": "a calculated one from the Open Quantum Materials Database"}, "ground_state": {"method": "r²SCAN", "program": "our DFT code", "energy_above_hull_meV_per_atom": 93, "magnetic_order": "ferromagnetic"}, "run_times": {"this_property": ["Our DFT code, r²SCAN single point with Bader charges (14 atoms, 7×7×7 k-mesh, spin-polarised): 45 s on 4 vCPUs (AMD EPYC)."]}}